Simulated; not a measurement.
{"material": "amorphous Hf₆₆Ta₃₄ oxide", "family": "amorphous high-κ oxides", "design": {"base": "Hf", "second": "Ta", "second_percent": 34, "third": null, "third_percent": 0, "fourth": null, "fourth_percent": 0, "nitrogen": 0}, "nominal_atomic_percent": {"Hf": 20.82, "O": 68.45, "Ta": 10.73}, "method": "One cell of this glass, which learned potentials quenched from the melt and DFT then relaxed. One cell's values scatter about the glass's. Springs kept the hot anions from pairing. So fast a quench leaves more disorder than a real glass has, and the composition may really crystallise or unmix. VASP then calculated the cells in r²SCAN+rVV10 at one k-point, without spin. A cell counts as relaxed if no force is over 0.15 eV/Å. A learned potential proposes how the ions follow a strain or a field, and directions in which it slides are pinned. That can leave one cell's modulus a fifth too high. The moduli are Voigt's averages, an upper bound. Neighbours are counted within 1.32 times the cation's usual distance to its three nearest anions, and their means are over the cations. The mean bond length averages each kind of bond's median. The formation energy is from the elements' crystals and molecules, whose runs had their own cutoff and k-meshes, with no correction. The electrons' responses are plain r²SCAN's. The spectrum is of independent electrons on a finer mesh, with the empty bands raised by HSE06's shift. Tauc's line is fitted where α is 30,000 to 200,000 per cm, and no gap is given where it ends well below the cells' lowest transitions. The index is at 633 nm, from ε∞ in a finite field, with that spectrum's dispersion.", "check_against_measurements": {"summary": "Against measurements on dense films and bulk glasses of oxides and oxynitrides, this method's mean error, and its root-mean-square error in a change, were: density 1% low and 5% (45 cases); Young's modulus 18% low and 21% (29 cases); index 1% high and 3% (34 cases); dielectric constant κ 3% low and 37% (76 cases); Tauc gap 13% low and 23% (31 cases, and 1 with no value). Over amorphous materials of all sorts, they were 1% high and 2% for 50 bond lengths, and 1% high and 13% for 53 coordination numbers. No formation energy or thermal conductivity was compared.", "properties": {"density": {"bar": "met", "least_change_taken_as_resolved": "12%"}, "Young's modulus": {"bar": "missed, with an error in a change of 21% (23% among films), against a bar of 11% and 64% for predicting no change", "least_change_taken_as_resolved": "26%"}, "refractive index": {"bar": "missed, with an error in a change of 4.1% among films, against a bar of 3.5% and 19% for predicting no change", "least_change_taken_as_resolved": "7%"}, "dielectric constant κ": {"bar": "missed, with an error in a change of 37% (45% among films), against a bar of 15% and 90% for predicting no change", "least_change_taken_as_resolved": "57%"}, "Tauc gap": {"bar": "missed, with an error in a change of 23%, against a bar of 9% and 39% for predicting no change", "least_change_taken_as_resolved": "26%"}, "mean bond length": {"bar": "missed, with an error in a change of 2.7% among films, against a bar of 2% and 22% for predicting no change", "least_change_taken_as_resolved": "4%"}, "mean coordination number": {"bar": "missed, with an error in a change of 13% (15% among films), against a bar of 10% and 69% for predicting no change", "least_change_taken_as_resolved": "17%"}}}, "atoms_in_the_cell": {"Hf": 21, "O": 67, "Ta": 10}, "density_g_per_cm3": 9.208, "youngs_modulus_gpa": 160.913, "mean_coordination": 6.419, "mean_bond_length_angstrom": 2.072, "formation_energy_ev_per_atom": -3.495, "static_dielectric_constant": 19.318, "refractive_index": 2.146, "tauc_gap_ev": 4.762, "bulk_modulus_gpa": 129.671, "shear_modulus_gpa": 62.216, "electronic_dielectric_constant": 4.448, "hse06_gap_between_levels_at_gamma_ev": 4.737, "failures": [], "structure_from_the_learned_potential": {"cubic_cell_side_angstrom": 10.78, "positions_angstrom": {"Hf": [[10.626, 0.606, 9.696], [8.074, 10.026, 1.308], [10.187, 10.575, 6.628], [4.284, 5.226, 5.415], [4.57, 0.174, 2.488], [4.822, 9.782, 10.202], [2.726, 1.786, 10.298], [1.009, 1.143, 4.282], [4.413, 1.738, 5.265], [1.171, 8.238, 9.431], [5.91, 6.03, 0.515], [2.996, 6.936, 2.979], [7.736, 0.316, 4.386], [9.525, 6.799, 6.602], [4.986, 3.808, 8.042], [7.203, 1.213, 7.96], [10.186, 2.533, 1.27], [3.911, 6.782, 8.937], [7.824, 4.221, 5.444], [8.769, 7.217, 9.597], [1.879, 2.774, 7.121]], "O": [[2.974, 6.998, 5.075], [10.42, 6.93, 0.142], [4.446, 8.725, 2.912], [7.655, 5.573, 10.215], [8.147, 6.196, 5.473], [6.047, 4.676, 6.411], [3.617, 0.37, 8.989], [6.365, 8.254, 5.377], [3.749, 3.438, 6.361], [9.833, 4.089, 4.981], [0.952, 1.525, 0.411], [1.529, 8.405, 3.552], [3.141, 0.895, 3.759], [0.819, 10.088, 8.276], [1.866, 2.871, 4.869], [3.024, 3.063, 1.124], [6.023, 10.204, 1.019], [8.052, 7.99, 7.713], [8.148, 8.779, 10.512], [2.114, 8.09, 7.296], [1.051, 5.805, 2.666], [7.398, 9.395, 3.256], [1.223, 1.838, 8.821], [9.302, 0.658, 0.496], [7.804, 1.041, 2.485], [1.556, 10.036, 5.695], [2.95, 4.878, 3.741], [6.629, 2.935, 9.212], [5.27, 2.04, 2.12], [1.968, 7.781, 1.207], [3.305, 3.136, 8.873], [7.378, 4.538, 3.553], [0.175, 2.671, 3.096], [0.375, 1.517, 6.335], [5.487, 7.676, 8.069], [9.57, 2.806, 9.772], [5.832, 4.289, 1.566], [8.34, 3.325, 1.366], [10.419, 7.559, 8.448], [0.319, 6.447, 5.233], [9.773, 0.248, 4.661], [7.63, 10.585, 6.426], [9.655, 8.927, 2.125], [3.786, 5.71, 1.468], [9.17, 0.476, 8.286], [3.171, 8.815, 9.26], [2.046, 6.328, 9.821], [3.857, 5.626, 7.359], [4.5, 9.664, 6.765], [5.024, 5.221, 9.61], [5.002, 7.728, 10.614], [5.615, 0.362, 4.333], [3.571, 0.144, 0.691], [9.121, 5.411, 8.133], [8.261, 3.039, 7.317], [5.651, 1.887, 6.959], [2.985, 1.068, 6.579], [5.087, 6.335, 3.852], [6.819, 7.14, 1.948], [0.929, 0.041, 2.57], [0.55, 9.649, 10.748], [10.262, 8.617, 6.006], [7.452, 2.318, 4.582], [6.275, 10.321, 8.763], [0.346, 4.213, 0.561], [4.885, 3.422, 4.123], [1.17, 4.537, 6.48]], "Ta": [[1.389, 8.065, 5.483], [0.771, 4.475, 4.594], [6.087, 7.94, 3.466], [4.098, 3.906, 2.339], [8.343, 3.915, 9.044], [1.06, 5.875, 0.733], [0.651, 9.169, 1.901], [7.041, 2.939, 2.637], [2.875, 10.115, 7.468], [6.43, 8.907, 7.125]]}}, "structure_relaxed_by_dft": {"cubic_cell_side_angstrom": 10.613, "positions_angstrom": {"Hf": [[10.468, 0.603, 9.429], [7.752, 9.983, 0.821], [10.094, 10.154, 6.469], [4.291, 5.359, 5.248], [4.365, 0.222, 2.526], [4.854, 9.627, 10.148], [2.773, 1.805, 10.155], [0.999, 1.167, 4.34], [4.306, 1.875, 5.296], [1.127, 8.086, 9.289], [6.283, 6.282, 0.515], [3.143, 7.204, 2.673], [7.533, 0.089, 4.254], [10.025, 6.067, 6.422], [4.936, 3.928, 7.936], [7.044, 1.106, 7.941], [10.098, 2.501, 1.119], [3.973, 6.882, 8.846], [7.84, 4.021, 5.532], [8.62, 7.007, 9.118], [1.687, 2.983, 7.138]], "O": [[3.228, 7.146, 4.772], [10.316, 6.77, 10.482], [3.805, 8.983, 2.785], [7.888, 5.356, 10.11], [8.272, 6.219, 5.207], [6.036, 4.516, 6.246], [3.908, 0.428, 8.773], [5.703, 6.997, 5.623], [3.588, 3.622, 6.27], [9.812, 4.302, 5.038], [0.988, 1.365, 0.403], [1.228, 8.041, 3.368], [3.002, 1.151, 3.771], [0.881, 9.887, 8.07], [1.615, 3.023, 5.008], [2.96, 2.97, 1.202], [5.845, 9.832, 1.356], [7.768, 7.944, 7.471], [7.544, 8.092, 10.38], [2.3, 8.017, 7.163], [0.549, 5.496, 2.404], [7.082, 8.67, 4.414], [1.351, 1.714, 8.672], [9.113, 0.766, 0.395], [7.545, 0.855, 2.411], [1.523, 9.917, 5.433], [2.802, 4.866, 3.648], [6.549, 2.971, 9.136], [5.262, 2.17, 1.949], [1.736, 7.753, 1.027], [3.278, 3.28, 8.825], [7.172, 4.632, 3.667], [0.206, 2.715, 3.006], [0.262, 1.413, 6.289], [5.359, 8.341, 8.301], [9.517, 2.641, 9.536], [5.755, 4.517, 1.429], [8.249, 3.278, 1.467], [10.32, 7.296, 8.085], [1.01, 6.035, 5.162], [9.518, 0.092, 4.624], [7.08, 10.374, 6.366], [9.104, 9.006, 2.06], [3.12, 5.567, 1.278], [8.991, 0.201, 8.063], [3.041, 8.841, 9.283], [2.122, 6.264, 9.481], [3.976, 5.764, 7.233], [4.42, 9.577, 6.348], [5.324, 5.448, 9.375], [4.774, 7.584, 0.191], [5.505, 0.576, 4.228], [3.614, 0.267, 0.62], [8.534, 5.279, 7.679], [8.16, 2.761, 7.216], [5.492, 1.943, 6.975], [2.844, 1.153, 6.511], [5.021, 6.2, 3.308], [7.322, 6.907, 2.138], [0.795, 10.598, 2.61], [0.176, 9.435, 10.509], [10.316, 8.122, 5.8], [7.528, 2.291, 4.471], [6.613, 0.021, 9.604], [0.523, 4.019, 0.24], [4.838, 3.485, 3.997], [0.554, 4.557, 7.325]], "Ta": [[1.597, 7.985, 5.32], [0.804, 4.435, 3.982], [6.911, 6.729, 3.926], [4.063, 4.023, 2.219], [8.234, 3.794, 8.922], [1.173, 5.704, 0.549], [0.339, 9.013, 1.873], [6.889, 2.902, 2.665], [2.962, 10.055, 7.405], [6.232, 8.559, 6.572]]}}, "run_times": ["melt and quench on the learned potential PET-MAD-S 1.6 (with VASP's single points, to correct its pressure), 4 runs (98 atoms): 5,682 to 8,056 s each on 4 vCPUs (AMD EPYC).", "r²SCAN+rVV10 relaxation in VASP, 6 runs (98 to 102 atoms): 332 to 3,121 s each on 16 vCPUs (AMD EPYC, Intel Xeon).", "r²SCAN response to a field in VASP, 4 runs (98 to 102 atoms): 885 to 1,784 s each on 16 vCPUs (AMD EPYC, Intel Xeon).", "r²SCAN+rVV10 force constants in VASP, 4 runs (98 to 102 atoms): 463 to 785 s each on 16 vCPUs (AMD EPYC, Intel Xeon).", "r²SCAN+rVV10 elastic constants in VASP, 6 runs (98 to 102 atoms): 761 to 1,495 s each on 16 vCPUs (AMD EPYC, Intel Xeon).", "HSE06 levels in VASP, 4 runs (98 to 102 atoms): 198 to 486 s each on 16 vCPUs (AMD EPYC, Intel Xeon).", "r²SCAN optical spectrum in VASP, 4 runs (98 to 102 atoms): 645 to 809 s each on 16 vCPUs (AMD EPYC, Intel Xeon).", "melt and quench on the learned potential PET-MAD-S 1.6, 2 runs (102 atoms): 5,418 to 5,732 s each on 4 vCPUs (Intel Xeon)."]}